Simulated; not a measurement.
{"formula": "C8H8HgN4S2", "space_group": "Fdd2", "property": "band gap under pressure", "method": {"name": "r²SCAN+rVV10, from cells of slightly less and more volume with the shape and atoms relaxed, at 0 K", "program": "dft", "known_error": "In our tests of r²SCAN on nine mostly stiff crystals without moments, the gap's dE/d ln V was on average 1.0 eV from the measured one and its dE/dP 7 meV per GPa, though a soft crystal's error per GPa can be many times that."}, "notes": ["The slopes leave out spin–orbit coupling, which can change them.", "The remaining notes are on the crystal's structure and ground state.", "The gap in r²SCAN+rVV10 is typically 20 to 30% too narrow, by our tests."], "structure": {"cell": {"a": 12.653, "b": 21.055, "c": 8.245}, "sites": [["Hg", "8a", 0, 0, -0.0009], ["C", "16b", 0.0394, 0.0492, 0.5753], ["C", "16b", 0.041, 0.048, 0.4061], ["C", "16b", 0.049, 0.1738, 0.132], ["C", "16b", 0.0802, 0.1049, 0.6666], ["N", "8a", 0, 0, 0.3223], ["N", "8a", 0, 0, 0.6584], ["N", "16b", 0.0368, 0.128, 0.0544], ["H", "16b", 0.0198, 0.1229, 0.7491], ["H", "16b", 0.0752, 0.0868, 0.338], ["H", "16b", 0.1039, 0.1427, 0.5842], ["H", "16b", 0.1022, 0.341, 0.9913], ["S", "16b", 0.058, 0.2381, 0.2468]], "relaxed_in": "r²SCAN+rVV10", "starting_structure": "a measured one from the Crystallography Open Database"}, "values": {"gap_slope_with_pressure_meV_per_GPa": -112, "gap_slope_with_log_volume_eV": 1.73, "least_direct_gap_slope_with_log_volume_eV": 1.43, "hydrostatic_bulk_modulus_GPa": 15.5}, "ground_state": {"method": "r²SCAN+rVV10", "program": "dft", "energy_above_hull_meV_per_atom": 250, "band_gap_eV": 2.83, "band_gap_with_spin_orbit_eV": 2.81, "magnetic_order": "none"}, "notes_on_the_results": {"notes": ["With 2% less and more volume (steps of 0.02 in ln V), and the shape and atoms relaxed, the pressure changes by +0.33 and −0.28 GPa, which is a bulk modulus of 15.5 GPa. Each 1% of volume changes a by 0.53%, b by 0.17% and c by 0.29%.", "The r²SCAN+rVV10 gap changes by −36 meV when squeezed and by +33 meV when stretched, so dE/d ln V is 1.73 eV and dE/dP is −112.2 meV per GPa.", "The least direct gap changes by −30 meV when squeezed and by +28 meV when stretched, so its dE/d ln V is 1.43 eV and its dE/dP is −92.2 meV per GPa."]}, "run_times": {"this_property": ["r²SCAN+rVV10 relaxation in a fixed cell, 8 runs (46 atoms, 75 k-points): from 27 s (1 step) to 1.8 min (8 steps) on 16 vCPUs, summing to 8.4 min.", "r²SCAN+rVV10 single point with band energies, 3 runs (46 atoms, 3×3×3 k-mesh): from 20 s (bands at 25 k-points) to 33 s (bands at 39 k-points) on 16 vCPUs (Intel Xeon), summing to 83 s.", "Together these used 2.6 vCPU-hours."]}}